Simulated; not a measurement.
{"formula": "NiPtZnIn", "space_group": "F-43m", "property": "plasma frequency and Fermi velocity", "method": {"name": "r²SCAN", "program": "The DFT code and BoltzTraP2 26.3.1", "known_error": "In our tests on 28 metals, its plasma frequencies missed the measured ones by 13% in the median and were mostly too high, most of all in the magnets Fe and FeSn, at 1.7 and 2.6 times the measured."}, "notes": ["BoltzTraP2 interpolated the bands from 120 irreducible k-points. The sums over the Fermi surface are at 300 K, without spin–orbit coupling. The plasma frequency is Drude's, unscreened. All electrons are taken to have one mean free path λ, which isn't calculated. Correlations that make electrons heavier are left out."], "structure": {"cell": {"a": 6.195}, "sites": [["Ni", "4a", 0, 0, 0], ["Pt", "4b", 0.5, 0.5, 0.5], ["Zn", "4c", 0.25, 0.25, 0.25], ["In", "4d", 0.75, 0.75, 0.75]], "relaxed_in": "r²SCAN", "starting_structure": "a calculated one from the Open Quantum Materials Database"}, "values": {"plasma_frequency_eV": 7.09, "rms_fermi_velocity_1e5_m_per_s": 7.91, "resistivity_times_mean_free_path_1e-16_ohm_m2": 7.92}, "ground_state": {"method": "r²SCAN", "program": "dft", "energy_above_hull_meV_per_atom": 125, "magnetic_order": "none"}, "notes_on_the_results": {"notes": ["On their own k-mesh, these sums have 0.46 states per eV and atom at the Fermi level."]}, "run_times": {"this_property": ["r²SCAN single point with band energies, 3 runs (4 atoms, 9×9×9 k-mesh): from 6 s (bands at 56 k-points) to 15 s (bands at 320 k-points) on 4 vCPUs, summing to 32 s.", "BoltzTraP2, band interpolation and Boltzmann transport, 2 runs (4 atoms, 3 bands): 9 s (120 irreducible k-points) and 11 s (56 irreducible k-points) on 4 vCPUs (AMD EPYC).", "Together these used 3.5 vCPU-minutes."]}}